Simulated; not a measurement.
{"formula": "BaCu3As2", "space_group": "C2/m", "property": "plasma frequency and Fermi velocity", "method": {"name": "r²SCAN", "program": "The DFT code and BoltzTraP2 26.3.1", "known_error": "In our tests on 28 metals, its plasma frequencies missed the measured ones by 13% in the median and were mostly too high, most of all in the magnets Fe and FeSn, at 1.7 and 2.6 times the measured."}, "notes": ["BoltzTraP2 interpolated the bands from 770 irreducible k-points. The sums over the Fermi surface are at 300 K, without spin–orbit coupling. The plasma frequency is Drude's, unscreened. All electrons are taken to have one mean free path λ, which isn't calculated. Correlations that make electrons heavier are left out."], "values": {"plasma_frequency_eV": 2.98, "rms_fermi_velocity_1e5_m_per_s": 4.49, "resistivity_times_mean_free_path_1e-16_ohm_m2": 26.1, "lowest_plasma_frequency_eV": 1.96, "highest_plasma_frequency_eV": 4.12, "resistivity_times_mean_free_path_along_best_axis_1e-16_ohm_m2": 14.3, "resistivity_times_mean_free_path_along_worst_axis_1e-16_ohm_m2": 58.0}, "structure": {"cell": {"a": 15.667, "b": 4.076, "c": 7.927, "beta": 113.1}, "sites": [["Ba", "4i", 0.1379, 0, 0.0534], ["Cu", "4i", 0.0536, 0, 0.4087], ["Cu", "4i", 0.3083, 0, 0.5434], ["Cu", "4i", 0.4103, 0, 0.3752], ["As", "4i", 0.1962, 0, 0.6824], ["As", "4i", 0.4761, 0, 0.7617]], "relaxed_in": "r²SCAN", "starting_structure": "a calculated one from the Alexandria database"}, "ground_state": {"method": "r²SCAN", "program": "dft", "energy_above_hull_meV_per_atom": 6, "magnetic_order": "none"}, "notes_on_the_results": {"notes": ["The plasma frequency is 4.12 eV along b, 2.43 at 20° from [10−1] and 1.96 at 18° from [101], with a root mean square of 2.98. On their own k-mesh, these sums have 0.33 states per eV and atom at the Fermi level.", "The resistivity times λ is 14.3 × 10⁻¹⁶ Ω m² along b, 36.5 at 21° from [10−1] and 58.0 at 18° from [101], with a harmonic mean of 26.1."]}, "run_times": {"this_property": ["r²SCAN single point with band energies, 5 runs (12 atoms, 200 k-points): from 14 s (bands at 112 k-points) to 34 s (bands at 770 k-points) on 16 vCPUs (AMD EPYC), summing to 1.9 min.", "BoltzTraP2, band interpolation and Boltzmann transport, 3 runs (12 atoms): from 4 s (5 bands, 112 irreducible k-points) to 5 s (6 bands, 770 irreducible k-points) on 4 vCPUs (AMD EPYC), summing to 13 s.", "Together these used 30 vCPU-minutes."]}}